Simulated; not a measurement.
{"formula": "MoRuP", "space_group": "P-62m", "property": "orbital make-up of the electronic states", "method": {"name": "r²SCAN, with Löwdin's projections of the states", "program": "our DFT code", "known_error": "In our tests on 61 crystals, our DFT code and VASP agreed within 0.05 eV on a centre and 1 point on a share nine times in ten, but another choice of orbitals often changes a share by 10 to 60% of itself, and typically moves a centre by 0.1 eV, or by 0.3 for an early metal's d and 0.7 for a metal's p."}, "notes": ["Our DFT code projects the states on free atoms' orbitals, made orthogonal by Löwdin's method, and our own script averages over energy, so counts and shares are approximate.", "A shell's centre is the mean energy of the middle 80% of its filled states, over all its element's atoms, and its marks are the means around their 10% and 90% points. Its count includes its share of the bonds, so a formally empty shell has one too.", "Energies are from the Fermi level, and states are counted down to −12 eV, or −17 for Mo 4d and P 3p. A shell may have gaps between its marks, so its centre is a mean and needn't be a level. Weight in a distant band can pull a mark far out, and the centre too.", "Densities of states are of both spins, and are converged to about 5%, except beside narrow peaks and in dips. Those at the Fermi level are averaged over about 0.1 eV, so beside a steep edge they take in its tail.", "The rest of the states lies in shells that aren't named, such as most elements' outer s, or in no orbital, as between the atoms. Most metals' empty p shells aren't projected on, so their neighbours' counts and shares take in part of that weight."], "caution": "The crystal's structure or ground state is in some doubt; see the notes after the results.", "values": {"filled_shells": {"Mo 4d": {"electrons_per_atom": 5.3, "centre_eV": -2.69, "lower_mark_eV": -6.7, "upper_mark_eV": -0.4}, "Ru 4d": {"electrons_per_atom": 7.2, "centre_eV": -3.18, "lower_mark_eV": -6.2, "upper_mark_eV": -0.9}, "P 3p": {"electrons_per_atom": 3.4, "centre_eV": -5.5, "lower_mark_eV": -7.2, "upper_mark_eV": -2.2}}, "states_at_the_fermi_level_per_eV_per_atom": 0.63, "mean_states_per_eV_per_atom_in_ranges_from_the_fermi_level": {"−1.5 to 0 eV": 0.83, "−0.3 to 0 eV": 0.81, "0 to 0.3 eV": 0.58, "0 to 1.5 eV": 0.57}, "shares_at_the_fermi_level_percent": {"Mo 4d": 58, "Ru 4d": 32, "P 3p": 4, "the rest": 6}, "states_at_the_fermi_level_per_eV_per_atom_of_its_element": {"Mo 4d": 1.09, "Ru 4d": 0.6, "P 3p": 0.075}}, "structure": {"cell": {"a": 6.055, "c": 3.839}, "sites": [["Mo", "3f", 0.4054, 0, 0], ["Ru", "3g", 0.7383, 0, 0.5], ["P", "1a", 0, 0, 0], ["P", "2d", "1/3", "2/3", 0.5]], "relaxed_in": "r²SCAN", "starting_structure": "a calculated one from the Materials Project"}, "ground_state": {"method": "r²SCAN", "program": "our DFT code", "energy_above_hull_meV_per_atom": 43, "magnetic_order": "ferrimagnetic", "kind_of_order_is_decided_in_this_method": false}, "notes_on_the_results": {"notes": ["Within 1.5 eV of the Fermi level the density of states, per eV and atom and averaged over about 0.1 eV, is highest (1.19) at −1.40 eV. Within 1.5 eV of the Fermi level it is lowest (0.31) at +0.50 eV.", "The remaining notes are on the crystal's structure and ground state.", "The crystal lies 43 meV per atom above another structure of this formula, a measured one (COD 1532784) in space group Pnma.", "The magnetic order is undecided, since the lowest states are too close to rank with confidence. DFT often gives a metal weak moments that the real one lacks, so this one's may not be real."]}, "run_times": {"this_property": ["Our DFT code, r²SCAN single point with density of states (9 atoms, 441 k-points, 2,873-point k-mesh for the density of states, spin-polarised): 81 s on 16 vCPUs (AMD EPYC)."]}}